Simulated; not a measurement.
{"formula": "Sr3Ag3Zn2", "space_group": "Cmcm", "property": "orbital make-up of the electronic states", "method": {"name": "r²SCAN, with Löwdin's projections of the states", "program": "our DFT code", "known_error": "In our tests on 61 crystals, our DFT code and VASP agreed within 0.05 eV on a centre and 1 point on a share nine times in ten, but another choice of orbitals often changes a share by 10 to 60% of itself, and typically moves a centre by 0.1 eV, or by 0.3 for an early metal's d and 0.7 for a metal's p."}, "notes": ["Our DFT code projects the states on free atoms' orbitals, made orthogonal by Löwdin's method, and our own script averages over energy, so counts and shares are approximate.", "A shell's centre is the mean energy of the middle 80% of its filled states, over all its element's atoms, and its marks are the means around their 10% and 90% points. Its count includes its share of the bonds, so a formally empty shell has one too.", "In our tests against measurement (in arXiv:1505.05245 and arXiv:2007.11150), r²SCAN put the d states of Zn and Cd 1.6 to 3.2 eV too high.", "Energies are from the Fermi level, and states are counted down to −12 eV, or −17 for Zn 3d. A shell may have gaps between its marks, so its centre is a mean and needn't be a level. Weight in a distant band can pull a mark far out, and the centre too.", "Densities of states are of both spins, and are converged to about 5%, except beside narrow peaks and in dips. Those at the Fermi level are averaged over about 0.1 eV, so beside a steep edge they take in its tail.", "The empty d shell of Sr is projected on for the shares, and not for the counts.", "The d shell of Sr is wide enough to take in part of the neighbours' states, so its weight at the Fermi level can be too high."], "caution": "Some of these results are doubtful; see the notes after them.", "values": {"filled_shells": {"Ag 4d": {"electrons_per_atom": 9.9, "centre_eV": -5.07, "lower_mark_eV": -5.6, "upper_mark_eV": -4.6}, "Zn 3d": {"electrons_per_atom": 10.0, "centre_eV": -7.49, "lower_mark_eV": -7.6, "upper_mark_eV": -7.3}}, "states_at_the_fermi_level_per_eV_per_atom": 0.55, "mean_states_per_eV_per_atom_in_ranges_from_the_fermi_level": {"−1.5 to 0 eV": 0.37, "−0.3 to 0 eV": 0.46, "0 to 0.3 eV": 0.65, "0 to 1.5 eV": 0.64}, "shares_at_the_fermi_level_percent": {"Sr 4d": 47, "Ag 4d": 2, "the rest": 51}, "states_at_the_fermi_level_per_eV_per_atom_of_its_element": {"Sr 4d": 0.69, "Ag 4d": 0.029, "Zn 3d": 0.005}}, "structure": {"cell": {"a": 4.676, "b": 11.396, "c": 15.868}, "sites": [["Sr", "4c", 0, 0.1186, 0.25], ["Sr", "8f", 0, 0.4061, 0.104], ["Ag", "4c", 0, 0.8171, 0.25], ["Ag", "8f", 0, 0.1199, 0.0392], ["Zn", "8f", 0, 0.297, 0.5972]], "relaxed_in": "r²SCAN", "starting_structure": "a calculated one from the Alexandria database"}, "ground_state": {"method": "r²SCAN", "program": "our DFT code", "energy_above_hull_meV_per_atom": 11, "magnetic_order": "none"}, "notes_on_the_results": {"notes": ["Within 1.5 eV of the Fermi level the density of states, per eV and atom and averaged over about 0.1 eV, is highest (0.80) at +0.50 eV. Within 1.5 eV of the Fermi level it is lowest (0.25) at −1.15 eV.", "The rest of the states lies in shells that aren't named, such as most elements' outer s, or in no orbital, as between the atoms. At the Fermi level it is so large that the named shells are a poor description. Most metals' empty p shells aren't projected on, so their neighbours' counts and shares take in part of that weight."]}, "run_times": {"this_property": ["Our DFT code, r²SCAN single point with density of states, 2 runs (16 atoms, 192 k-points, 1,125-point k-mesh for the density of states): 71 to 90 s each on 16 vCPUs (AMD EPYC).", "Of these, the runs added for the analysis of the shells (methods run: r²SCAN) used 19 vCPU-minutes.", "Of these, the runs added for the analysis of the Fermi level (methods run: r²SCAN) used 24 vCPU-minutes.", "A calculation may also rest on runs that weren't added for it."]}}